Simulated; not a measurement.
{"formula": "ZnS", "space_group": "P6_3mc", "property": "electric field gradients and quadrupole couplings", "method": {"name": "r²SCAN", "program": "dft", "known_error": "In our tests on 74 crystals, 83 quadrupole couplings of various elements lay typically 10% from the measured ones, and within 25% four times in five, though small ones can be far off."}, "notes": ["The gradients are for atoms at rest. Vzz is the tensor's principal value of largest size. A coupling is the size of eQVzz/h, for the isotope's tabulated quadrupole moment Q (Stone, IAEA, INDC(NDS)-0833, 2021). A site's number counts its element's sites in the structure's order.", "The remaining notes are on the crystal's structure and ground state.", "The gap in r²SCAN is typically 20 to 30% too narrow, by our tests."], "structure": {"cell": {"a": 3.809, "c": 12.466}, "sites": [["Zn", "2a", 0, 0, 0], ["Zn", "2b", "1/3", "2/3", 0.25], ["S", "2a", 0, 0, 0.1871], ["S", "2b", "1/3", "2/3", 0.4375]], "relaxed_in": "r²SCAN", "starting_structure": "a measured one from the Crystallography Open Database"}, "values": {"sites": {"Zn1": {"Vzz_1e21_V_per_m2": 0.082, "asymmetry": 0.0, "Vzz_axis": "along c (towards a neighbouring S)", "isotope": "67Zn", "quadrupole_coupling_size_MHz": 0.24, "highest_NQR_line_MHz": 0.072}, "Zn2": {"Vzz_1e21_V_per_m2": -0.052, "asymmetry": 0.0, "Vzz_axis": "along c (towards a neighbouring S)", "isotope": "67Zn", "quadrupole_coupling_size_MHz": 0.152, "highest_NQR_line_MHz": 0.046}, "S1": {"Vzz_1e21_V_per_m2": 0.096, "asymmetry": 0.0, "isotope": "33S", "quadrupole_coupling_size_MHz": 0.162, "highest_NQR_line_MHz": 0.081}, "S2": {"Vzz_1e21_V_per_m2": 0.21, "asymmetry": 0.0, "isotope": "33S", "quadrupole_coupling_size_MHz": 0.352, "highest_NQR_line_MHz": 0.176}}}, "ground_state": {"method": "r²SCAN", "program": "dft", "energy_above_hull_meV_per_atom": 0, "magnetic_order": "none"}, "run_times": {"this_property": ["r²SCAN single point with electric field gradients (8 atoms, 300 k-points): 4 s on 4 vCPUs (AMD EPYC)."]}}